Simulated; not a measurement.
{"formula": "BaSb2O6", "space_group": "P-31m", "property": "spin–orbit splittings at the band edges", "method": {"name": "r²SCAN with spin–orbit coupling", "program": "dft", "known_error": "In our tests on 11 semiconductors with no atom heavier than tellurium, r²SCAN's split-off energies were typically 5% under the measured ones (in Carrier and Wei, arXiv:cond-mat/0403409), while its gaps are usually too narrow, and its spin splittings have had only one test against measurement (Sakano et al., arXiv:1205.3005)."}, "notes": ["The bands, and so the gap, were made self-consistent with spin–orbit coupling, with no atom moved.", "The crystal has an inversion, which with time reversal keeps every level twofold, so no band's spins are split.", "Coordinates of k are in the reciprocal axes of the conventional cell.", "The remaining notes are on the crystal's structure and ground state.", "The gap in r²SCAN is typically 20 to 30% too narrow, by our tests."], "caution": "The crystal's structure or ground state is in some doubt; see the notes after the results.", "values": {"r²SCAN_gap_without_the_coupling_eV": 3.79, "r²SCAN_gap_with_the_coupling_eV": 3.79, "valence_top_at": "near k = (0.33, −0.17, 0.2)", "conduction_bottom_at": "Γ", "valence_spin_splitting_meV": 0, "valence_spin_splitting_coefficient_α_eV_Å": 0, "conduction_spin_splitting_meV": 0, "conduction_spin_splitting_coefficient_α_eV_Å": 0}, "structure": {"cell": {"a": 5.323, "c": 5.807}, "sites": [["Ba", "1a", 0, 0, 0], ["Sb", "2d", "1/3", "2/3", 0.5], ["O", "6k", 0.3851, 0, 0.6928]], "relaxed_in": "r²SCAN", "starting_structure": "a measured one from the Crystallography Open Database"}, "ground_state": {"method": "r²SCAN", "program": "dft", "energy_above_hull_meV_per_atom": 0, "magnetic_order": "none"}, "notes_on_the_results": {"notes": ["Without the coupling, neither edge is a threefold level that lies clear of the other bands, so no split-off energy is given.", "The remaining notes are on the crystal's structure and ground state.", "Learned potentials relaxed some other structures of this formula and put them higher, and DFT didn't calculate them, so one may still be lower."]}, "run_times": {"this_property": ["r²SCAN+SOC single point with band energies (9 atoms, 81 k-points, with a search for the band edges): 37 s on 16 vCPUs (AMD EPYC)."]}}